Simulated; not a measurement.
{"formula": "TiNiIrGa", "space_group": "F-43m", "property": "magnetic ground state among collinear orders", "method": {"name": "r²SCAN", "program": "dft", "known_error": "On insulators without a U in our tests, it told rightly whether a magnet has a net moment or is an antiferromagnet in 124 of 135, missed measured ordered moments by 0.4 μB on average, and gave an order to 9 of 22 that really have none. Its competing phases and elements may have used any of our builds. Put on one zero, their energies agreed within 0.13 meV per atom in nine of ten, but about one magnetic run in fifty ended in another state."}, "notes": ["The moments are spins alone, and a site's is that within a sphere whose radius is about 0.4 of its atom's shortest bond.", "The values with spin–orbit coupling rest on a further run, with no atom moved and the spins started along c. All the others leave it out.", "The ground state's two gaps alone don't show whether spin–orbit coupling has inverted the bands."], "caution": "Some of these results are doubtful; see the notes after them.", "values": {"magnetic_order": "antiferromagnetic", "kind_of_order_is_decided_in_this_method": true, "net_moment_μB_per_formula_unit": 0.0, "site_moments_μB": {"Ti": [0.08, -0.08], "Ni": [0.73, -0.73]}, "with_spin_orbit": {"sizes_of_spin_moments_μB": {"Ni": 0.73}}, "without_it_on_the_same_k_points": {"sizes_of_spin_moments_μB": {"Ni": 0.73}}, "list_of_orders": [{"order": "the ground state's order (spins opposed in half of the Ni–Ni pairs at 4.25 Å)", "energy_meV_per_magnetic_atom": -70}, {"order": "parallel spins (0.2 μB on Ni)", "energy_meV_per_magnetic_atom": 0}, {"order": "no moments", "energy_meV_per_magnetic_atom": 4.7}]}, "structure": {"cell": {"a": 6.008}, "sites": [["Ti", "4a", 0, 0, 0], ["Ni", "4c", 0.25, 0.25, 0.25], ["Ir", "4d", 0.75, 0.75, 0.75], ["Ga", "4b", 0.5, 0.5, 0.5]], "relaxed_in": "r²SCAN", "starting_structure": "a calculated one from the Open Quantum Materials Database"}, "ground_state": {"method": "r²SCAN", "program": "dft", "energy_above_hull_meV_per_atom": 15}, "notes_on_the_results": {"notes": ["By their coarse meshes of k-points, the list's energies can be several meV off.", "Spins are opposed in half of the Ni–Ni pairs at 4.25 Å and in all at 6.01 Å. The spins form alternating (111) layers, 3.5 Å apart.", "This is the lowest state found from five collinear starts. The list's distances and energies, per Ni, are from rougher runs with fewer k-points, on the structure relaxed from parallel spins. With the full k-points, and relaxed only where that promised a gain, this state lies 72 meV per Ni below the state without moments. Relaxing this order promised next to no gain, so its structure is the one to which the parallel start relaxed.", "Calculated moments can open a gap as narrow as this crystal's in one that is really a metal, as r²SCAN's do in TaSe₂, though a real gap may also be wider."]}}